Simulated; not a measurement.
{"step": "SiHI3* → SiI3* + H*", "face": "CsCl-type RuSi(110)", "about": "Part of a network of reactions for the thermal atomic layer deposition of RuSi on itself. The slab was cut from the crystal at rev-vdW-DF2's lattice (a = 2.931 Å), and is 6.3 Å thick, with its lowest 50% of atoms held and Ru and Si outermost. In rev-vdW-DF2 it had the lowest surface energy of 8 endings of 5 low-index faces that aren't polar, each in its smallest cell, at chemical potentials midway between those of the film's equilibria with its two neighbouring solids. In rev-vdW-DF2's tests of this slab with Cl, CO and an adatom, a finer k-mesh than the energies' moved an energy of adsorption by up to 0.03 eV (1.5%), a wider cell (where the site was the same) by 0.02 eV (1.1%), and more held layers by 0.04 eV (2.2%), where the percentages are of those energies' mean size. The film is taken to be this form of the crystal, though it may grow in another, or be amorphous.", "method": "Plane-wave PAW DFT in our DFT code. rev-vdW-DF2 made the structures and vibrations, from starts that learned potentials proposed, and r²SCAN+rVV10, optB88-vdW and RPBE are single points on those structures. optB88-vdW is close kin to rev-vdW-DF2, so their agreement shows little, and RPBE has no dispersion, so it binds large fragments too weakly. A star marks what is adsorbed. Each fragment is alone in its cell on a clean face, where a film that grows is crowded and rough. Energies are electronic, with no zero-point energy unless they say so. The slab is Ru32Si32, with its lowest 32 atoms held, in a cell of 0.97 nm² by 25 Å, with a dipole correction. Its k-mesh is 2×2 shifted for structures and 3×3 for energies, which are extrapolated from a Gaussian smearing of 0.2 eV. Each energy had a search for lower electronic states. rev-vdW-DF2's also tested for a magnet, and the other methods have spin only where it found one. Wavenumbers are with the slab held still, so by the reduced mass the stretch of a bond to one of its atoms is too low, by up to about half where that atom is much the lighter. Reactants and products are each at their lowest found, and apart, from runs that aren't among those timed here. For a metal complex that any cycle doses, a whole silane, H2, O2, O3 and N2O, that is only among the forms in which it lands from the gas. Free molecules and solids were relaxed in rev-vdW-DF2 too, in cells and meshes of their own, and each method has one cutoff for them and the slab. Atoms count as bonded within 1.22 times the sum of their covalent radii plus 0.1 Å, and hollows of different stacking aren't told apart.", "search": "The learned potential PET-MAD began 36 scans and 80 guesses with the bonds half made, and refined the lowest, which it also tried at 24 other places. Another learned potential climbed from 32 copies of the lowest tops. DFT tried 2 of the lowest paths, and a lower one may exist. Moves between sites and conformers are taken to be faster than the step. One calculator jumped between all these structures, which is the likely cause of any warning on its trajectory's energy.", "known_errors": ["Against 15 barriers of small molecules on Ru, Rh, Ir and NiAl, derived from measurements (three are those of functionals that match molecular beams, one of them RPBE), the mean absolute error was 0.41 eV (46% of the mean size) in rev-vdW-DF2, 0.50 (55%) in r²SCAN+rVV10, 0.35 (39%) in optB88-vdW and 0.16 (18%) in RPBE. On average rev-vdW-DF2 put the 7 from the gas 0.56 eV (77%) too low, the 5 splittings on the surface 0.29 eV (31%) too low and the 3 recombinations 0.28 eV (22%) too high. In rev-vdW-DF2, 29 differences between them of over 0.2 eV (0.87 on average) were 58% off, and 86% had the right sign. So rev-vdW-DF2 missed our pass mark (0.2 eV and 25%, with differences under 50% off and 85% right in sign). RPBE met it. Trends between faces are barely tested. No measured case had a halogen, a precursor or a large ligand, or was on Mo or a silicide.", "A random 162 steps were searched again on PET-MAD alone, about three times as hard and from another seed. In rev-vdW-DF2 its top was over 0.1 eV lower (about 14% of a typical barrier) in 24, and that much higher in 11. Only 10 of the lower ones were converged saddles that lead to the products, and those were at most 0.5 eV lower.", "As a test of the program alone, VASP made r²SCAN+rVV10 single points on the same structures for 1099 steps of smaller fragments without spin. Its barriers differed from our DFT code's by a mean 0.004 eV (0.6% of their mean size), and by at most 0.03."], "outcome": "On the lowest proposed path DFT couldn't converge this step's saddle, so the barrier is only an estimate, which may be too high or too low. The top is no stationary point: DFT relaxed it with its reacting coordinates held where PET-MAD's path was highest, and with springs on any other bond within the adsorbate that was about to part. ", "reaction_energy_eV": {"rev-vdW-DF2": -1.51, "r²SCAN+rVV10": -1.51, "optB88-vdW": -1.42, "RPBE": -1.39, "range": "0.12 eV, 8% of their mean size (0.09 eV without RPBE)", "signs": "agree"}, "in_rev-vdW-DF2": {"apart": {"SiHI3*": "I to 1 Ru (×2)", "H*": "H to 1 Ru", "SiI3*": "I to 1 Ru (×2); Si to 1 Ru"}, "at_the_top": {"bonds_to_the_slab_Å": {"I4–Ru(s)": [2.78], "I5–Ru(s)": [2.86]}, "own_bonds_Å": {"I1–Si2": 2.48, "Si2–H3": 1.54, "Si2–I4": 2.54, "Si2–I5": 2.63}, "bader_charge_e": 0.04, "bader_charges_e": {"I1": -0.4, "Si2": 1.47, "H3": -0.53, "I4": -0.27, "I5": -0.23}, "work_function_eV": {"clean": 5.14, "with_it": 4.45}, "d_band_centre_of_the_bonded_atoms_when_clean_eV": -1.33, "largest_move_of_a_slab_atom_Å": 0.19, "wavenumbers_cm-1": "34i 21 27 32 38 54 72 84 91 130 288 355 531 562 1641", "structure_Å": "I1 0.00 0.00 5.36; Si2 0.59 0.66 3.05; H3 -0.37 0.14 1.97; I4 0.55 3.17 2.70; I5 3.10 -0.01 2.68; Ru(s) 0.59 2.73 -0.05; Ru(s) 3.91 0.31 -0.05"}}, "notes": ["SiHI3* is taken as it lands from the gas, with no full bond from its Si to the slab. A form with one may be much lower, and may be the one in which it lands on another face.", "In RPBE the reactant lies above the free molecule at this structure, so that method's rates here mean little."], "doubts": ["Some of these results are doubtful; see the notes after them."], "notes_on_the_results": {"doubts": ["On PET-MAD the molecule broke as it landed in 56 of 112 tries, so it probably also has a faster way to split than this one."]}, "run_times": ["a search for a fragment's poses with the learned potential PET-MAD (69 atoms): 445 s on 16 vCPUs (Intel Xeon).", "a search for a step's saddles with the learned potential PET-MAD (69 atoms): 2,381 s on 16 vCPUs (AMD EPYC).", "rev-vdW-DF2 search for a saddle and its ends in our DFT code, with the learned potential PET-MAD choosing the steps, 2 runs (69 atoms): 244 to 2,460 s each on 16 vCPUs (AMD EPYC).", "rev-vdW-DF2 relaxation of a slab in our DFT code (64 atoms): 22 s on 16 vCPUs (AMD EPYC).", "rev-vdW-DF2 single point on a slab in our DFT code, with a search for lower electronic states, 3 runs (64 to 69 atoms): 13 to 164 s each on 16 vCPUs (AMD EPYC).", "r²SCAN+rVV10 single point on a slab in our DFT code, with a search for lower electronic states, 2 runs (64 to 69 atoms): 79 to 247 s each on 16 vCPUs (AMD EPYC, Intel Xeon).", "optB88-vdW single point on a slab in our DFT code, with a search for lower electronic states, 2 runs (64 to 69 atoms): 22 to 88 s each on 16 vCPUs (AMD EPYC, Intel Xeon).", "RPBE single point on a slab in our DFT code, with a search for lower electronic states, 2 runs (64 to 69 atoms): 19 to 43 s each on 16 vCPUs (AMD EPYC, Intel Xeon).", "searches for saddles and their ends with a learned potential, and not DFT (69 atoms): 27 s on one shared H100.", "rev-vdW-DF2 force constants of an adsorbate by finite differences in our DFT code (69 atoms): 277 s on 16 vCPUs (AMD EPYC)."]}